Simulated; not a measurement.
{"formula": "Ca2Ga2SiO6(OH)2", "space_group": "I-42m", "property": "effective masses", "method": {"name": "r²SCAN without spin–orbit coupling or phonons, as the bare bands' conductivity masses, averaged over each edge's carriers at 300 K", "program": "The DFT code and BoltzTraP2 26.3.1", "known_error": "We have no test on bands as narrow as its holes', whose masses depend strongly on the functional, and whose real carriers often hop as small polarons, while in our tests the electrons' masses of 12 semiconductors were 8% off HSE06's."}, "notes": ["A carrier's mass is the harmonic mean over directions.", "The distance to the next band is the least at one k-point, among the states within 0.1 eV of the edge.", "Coordinates of k are in the reciprocal axes of the conventional cell.", "The remaining notes are on the crystal's structure and ground state.", "The gap in r²SCAN is typically 20 to 30% too narrow, by our tests."], "structure": {"cell": {"a": 8.935, "c": 8.91}, "sites": [["Ca", "8i", 0.1399, 0.1399, 0.3576], ["Ga", "8f", 0.2559, 0, 0], ["H", "8i", 0.1845, 0.1845, 0.6591], ["Si", "4d", 0, 0.5, 0.25], ["O", "8i", 0.1145, 0.1145, 0.6172], ["O", "8i", 0.1497, 0.1497, 0.0896], ["O", "16j", 0.0867, 0.3763, 0.8536]], "relaxed_in": "r²SCAN", "starting_structure": "a calculated one from the Materials Project"}, "values": {"electron_mass_mₑ": 0.47, "electron_masses_by_direction_mₑ": {"in the ab plane": 0.47, "along c": 0.46}, "electron_density_of_states_mass_mₑ": 0.46, "effective_density_of_conduction_states_at_300_K_per_cm3": 7.9e+18, "conduction_bottom_at": "Γ", "distance_to_the_next_conduction_band_eV": 2.69, "hole_mass_mₑ": 13, "hole_masses_by_direction_mₑ": {"in the ab plane": 9.2, "along c": 49}, "hole_density_of_states_mass_mₑ": 21, "effective_density_of_valence_states_at_300_K_per_cm3": 2.4e+21, "valence_top_at": "near k = (0.35, 0, 0)", "distance_to_the_next_valence_band_eV": 0.0}, "ground_state": {"method": "r²SCAN", "program": "dft", "energy_above_hull_meV_per_atom": 0, "magnetic_order": "none"}, "notes_on_the_results": {"notes": ["The valence band comes within 0.02 eV of its top at Γ too.", "The remaining notes are on the crystal's structure and ground state.", "The crystal's relaxation began in space group I-4 with 30 atoms in the primitive cell, and ended within 0.03 Å of the higher symmetry of space group I-42m."]}, "run_times": {"this_property": ["r²SCAN single point with band energies, 5 runs (30 atoms, 3×3×3 k-mesh): from 19 s (bands at 32 k-points) to 69 s (bands at 320 k-points) on 16 vCPUs (AMD EPYC), summing to 3.6 min.", "r²SCAN single point with band energies (30 atoms, 3×3×3 k-mesh, bands at 1 k-point): 16 s on 4 vCPUs (AMD EPYC).", "BoltzTraP2, band interpolation and Boltzmann transport (30 atoms, 9 bands, 273 irreducible k-points): 5 s on 4 vCPUs (Intel Xeon).", "Together these used 59 vCPU-minutes."]}}